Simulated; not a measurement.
{"formula": "CrSnF5", "space_group": "Immm", "property": "band gap and magnetic moments under pressure", "method": {"name": "r²SCAN+U (U = 1 eV on Cr), from cells of slightly less and more volume with the shape and atoms relaxed, at 0 K", "program": "dft", "known_error": "In our tests of r²SCAN on nine mostly stiff crystals without moments, the gap's dE/d ln V was on average 1.0 eV from the measured one and its dE/dP 7 meV per GPa, though a soft crystal's error per GPa can be many times that, and those tests say nothing of a magnet's slopes."}, "notes": ["The slopes leave out spin–orbit coupling, which can change them.", "The remaining notes are on the crystal's structure and ground state.", "In our tests on five chlorides and bromides, the gap in r²SCAN with a U was up to 1.5 eV too narrow. We have tested no fluoride, whose gap may be several eV too narrow.", "r²SCAN+U can choose the wrong magnetic order, or give one to a crystal that really has none."], "caution": "Some of these results are doubtful; see the notes after them.", "structure": {"cell": {"a": 3.887, "b": 6.832, "c": 8.357}, "sites": [["Cr", "2a", 0, 0, 0], ["Sn", "2c", 0.5, 0.5, 0], ["F", "2b", 0, 0.5, 0.5], ["F", "4g", 0, 0.2818, 0], ["F", "4i", 0, 0, 0.2263]], "relaxed_in": "r²SCAN+U (U = 1 eV on Cr)", "starting_structure": "a calculated one from the Alexandria database"}, "values": {"gap_slope_with_pressure_meV_per_GPa": -71.5, "gap_slope_with_log_volume_eV": 5.4, "least_direct_gap_slope_with_log_volume_eV": 5.95, "log_moment_slope_with_log_volume": 0.03, "hydrostatic_bulk_modulus_GPa": 75.5}, "ground_state": {"method": "r²SCAN+U", "program": "dft", "energy_above_hull_meV_per_atom": 75, "band_gap_eV": 2.61, "band_gap_with_spin_orbit_eV": 2.6, "magnetic_order": "antiferromagnetic"}, "notes_on_the_results": {"notes": ["With 2% less and more volume (steps of 0.02 in ln V), and the shape and atoms relaxed, in the same magnetic order, the pressure changes by +1.57 and −1.45 GPa, which is a bulk modulus of 75.5 GPa. Each 1% of volume changes a by 0.17%, b by 0.58% and c by 0.25%.", "The r²SCAN+U gap changes by −110 meV when squeezed and by +106 meV when stretched, so dE/d ln V is 5.40 eV and dE/dP is −71.5 meV per GPa.", "The least direct gap changes by −120 meV when squeezed and by +118 meV when stretched, so its dE/d ln V is 5.95 eV and its dE/dP is −78.8 meV per GPa.", "The integral of the spin density's size, which is 0.44 μB per atom, changes by −0.05% when squeezed and by +0.05% when stretched, so d ln m/d ln V is 0.03.", "Its elastic constants didn't settle whether the structure is mechanically stable, and these results are for it with its symmetry kept."]}, "run_times": {"this_property": ["r²SCAN+U relaxation in a fixed cell, 9 runs (14 atoms, 192 k-points, spin-polarised): from 11 s (2 steps) to 21 s (3 steps) on 16 vCPUs, summing to 2.5 min.", "r²SCAN+U single point with band energies, 3 runs (14 atoms, 192 k-points, spin-polarised): from 13 s to 25 s (both of those: bands at 60 k-points) on 16 vCPUs, summing to 52 s.", "Together these used 53 vCPU-minutes."]}}